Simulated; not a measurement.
{"material": "NbZn₃ on Si(110)", "family": "metallic compounds on silicon and germanium", "design": {"semiconductor": "Si", "face": "(110)", "contact": "NbZn3"}, "name": "NbZn₃ on Si(110)", "semiconductor": "Si", "semiconductor_face": "(110)", "contact": "NbZn3", "contact_structure": "relaxed from COD 2310977", "contact_space_group": "Pm-3m", "spin": "none, so any magnetic order is left out", "terminating_element": null, "segregated_element": null, "method": "Periodic cells of alternating semiconductor and contact, each with two interfaces and its own orientation of the contact, which takes the strain. The learned potential PET-MAD chose each cell's endings and arrangement. Our DFT code then relaxed all but the semiconductor's middle in r²SCAN (PAW, 480 eV). A barrier joins r²SCAN's Fermi level to the bulk's HSE06 band edges through the electrostatic potential in that middle, with spin–orbit coupling in the valence edge. It and the interface energy are means of the cell's two interfaces. The interface energy is against the bulk semiconductor and the strained contact, whose strain energy is the learned potential's, at the chemical potentials given, which are in the middle of any range that is left free, and against the pure element for any added atoms. That with no reservoir has each cell at the potentials that favour it least, of those that the two crystals allow. A relaxation has settled once its forces are under 0.12 eV/Å and the next step promises under 0.03 eV, or once they are under 0.35 eV/Å and two steps have gained under 0.03 eV.", "check_against_measurements": {"summary": "This method failed its comparison with measurements on such contacts. Against published barriers of 12 compound contacts on Si and Ge, half of them sputtered nitrides and most with one reading, it was 0.30 eV off (root mean square). The difference between two contacts was 0.36 eV off, which is worse than the 0.26 eV of predicting none, and had the right sign in only 7 of 18 pairs that differ by 0.2 eV or more. Three of the nitrides, including the worst miss, had an amorphous layer at the interface, which the calculation lacks, but it fails without them too. SiGe and interface energies are unchecked. So these values are this method's, and aren't known to be a real contact's.", "properties": {}}, "notes": ["every interface is clean and at 0 K; the search lets the outer 3 to 4 Å of each crystal mix, which for a reactive metal can take up most or all of the contact, as that may be only 11 Å thick", "the search is short and can miss the lowest arrangement, and the barriers have no image lowering or band bending", "the k-mesh is shifted to leave out the zone's centre, so states at a band's very edge aren't sampled; a negative barrier means that the Fermi level lies in the band, and its size is rough", "VASP supplied the band edges' small steps from the k-mesh to the true extrema, and the spin–orbit shift"], "caution": "Some of these results are doubtful; see the notes after them.", "electron_barrier_eV": 0.4, "hole_barrier_eV": 0.72, "hse06_band_gap_eV": 1.12, "interface_energy_J_per_m2": 0.79, "interface_energy_with_no_reservoir_J_per_m2": 0.97, "values_are": "means over the cells", "cells_without_a_result": 0, "barrier_standard_error_eV": 0.08, "barrier_standard_error_is": "from the 0.14 eV by which such a contact's cells usually scatter", "chemical_potentials_against_the_elements_eV": {"Si": 0.0, "Nb": -0.41, "Zn": -0.14}, "cells": [{"contact_face": "(100)", "contact_strains_percent": [4.6, -1.4], "area_angstrom2": 62.8, "formula": "Nb16Si78Zn44", "electron_barrier_eV": 0.3, "hole_barrier_eV": 0.82, "interface_energy_J_per_m2": 0.57, "k_mesh": [6, 2, 1], "largest_force_eV_per_angstrom": 0.115, "relaxation_settled": true, "thickest_mixed_layer_angstrom": 0.0, "contact_atoms": 60, "contact_atoms_over_3.6_angstrom_from_the_semiconductors": 40, "structure_from_the_learned_potential": {"lattice_angstrom": [[0.0, 5.44, 0.0], [-11.539, 0.0, 0.0], [4.025, 2.701, 38.69]], "species": ["Zn", "Zn", "Zn", "Zn", "Zn", "Zn", "Zn", "Zn", "Zn", "Zn", "Nb", "Nb", "Zn", "Zn", "Nb", "Nb", "Si", "Si", "Zn", "Si", "Zn", "Si", "Si", "Si", "Si", "Si", "Si", "Si", "Si", "Si", "Si", "Si", "Si", "Si", "Si", "Si", "Si", "Si", "Si", "Si", "Si", "Si", "Si", "Si", "Si", "Si", "Si", "Si", "Si", "Si", "Si", "Si", "Si", "Si", "Si", "Si", "Si", "Si", "Si", "Si", "Si", "Si", "Si", "Si", "Si", "Si", "Si", "Si", "Si", "Si", "Si", "Si", "Si", "Si", "Si", "Si", "Si", "Si", "Si", "Si", "Si", "Si", "Si", "Si", "Si", "Si", "Si", "Si", "Si", "Si", "Si", "Si", "Si", "Si", "Zn", "Zn", "Si", "Si", "Nb", "Nb", "Zn", "Zn", "Nb", "Nb", "Zn", "Zn", "Zn", "Zn", "Zn", "Zn", "Zn", "Zn", "Zn", "Zn", "Zn", "Zn", "Zn", "Zn", "Nb", "Nb", "Nb", "Nb", "Zn", "Zn", "Zn", "Zn", "Zn", "Zn", "Zn", "Zn", "Zn", "Zn", "Zn", "Zn", "Nb", "Nb", "Nb", "Nb"], "cartesian_positions_angstrom": [[-8.786, 4.827, -15.565], [-3.013, 1.995, -15.566], [-8.785, 2.091, -15.553], [-3.017, 4.73, -15.552], [-5.826, 2.032, -15.533], [-0.053, 4.79, -15.535], [-0.044, 2.043, -15.516], [-5.812, 4.778, -15.518], [-1.463, 3.346, -13.817], [-7.231, 3.476, -13.818], [-1.634, 0.629, -13.575], [-7.405, 0.751, -13.573], [-4.485, 0.583, -13.551], [-10.256, 0.798, -13.547], [-4.316, 3.283, -13.488], [-10.086, 3.536, -13.489], [-6.002, 2.114, -11.794], [-0.227, 4.708, -11.792], [-0.108, 2.11, -11.753], [-8.677, 2.185, -11.738], [-5.87, 4.711, -11.756], [-2.905, 4.636, -11.739], [-2.673, 2.147, -11.724], [-8.434, 4.666, -11.722], [-5.777, 1.226, -9.642], [-0.006, 0.151, -9.639], [-9.514, 1.41, -9.623], [-3.746, 5.408, -9.624], [-1.971, 1.507, -9.53], [-7.742, 5.31, -9.527], [-5.753, 2.654, -7.722], [-11.523, 4.157, -7.724], [-9.632, 2.745, -7.693], [-3.862, 4.066, -7.697], [-1.908, 2.814, -7.637], [-7.676, 3.995, -7.638], [-1.918, 1.367, -5.771], [-9.617, 1.364, -5.777], [-5.762, 1.35, -5.765], [0.007, 0.014, -5.764], [-7.688, -0.003, -5.769], [-3.849, -0.0, -5.776], [0.0, 4.08, -3.846], [-7.693, 4.08, -3.846], [-3.846, 4.08, -3.846], [-9.616, 2.72, -3.846], [-5.77, 2.72, -3.846], [-1.923, 2.72, -3.846], [-9.616, 1.36, -1.923], [-5.77, 1.36, -1.923], [-1.923, 1.36, -1.923], [-7.693, 0.0, -1.923], [-3.846, 0.0, -1.923], [0.0, 0.0, -1.923], [-7.693, 4.08, 0.0], [-3.846, 4.08, 0.0], [0.0, 4.08, 0.0], [-5.77, 2.72, 0.0], [-1.923, 2.72, 0.0], [-9.616, 2.72, 0.0], [-5.77, 1.36, 1.923], [-1.923, 1.36, 1.923], [-9.616, 1.36, 1.923], [-3.846, 0.0, 1.923], [0.0, 0.0, 1.923], [-7.693, 0.0, 1.923], [-3.846, 4.08, 3.846], [0.0, 4.08, 3.846], [-7.693, 4.08, 3.846], [-1.923, 2.72, 3.846], [-9.616, 2.72, 3.846], [-5.77, 2.72, 3.846], [-1.929, 1.346, 5.765], [-9.614, 1.36, 5.776], [-5.774, 1.362, 5.77], [-0.006, -0.008, 5.77], [-7.7, 0.01, 5.766], [-3.845, -0.005, 5.778], [-0.016, 3.987, 7.636], [-5.787, 2.801, 7.639], [-3.833, 4.055, 7.694], [-9.601, 2.735, 7.694], [-7.708, 4.145, 7.722], [-1.941, 2.646, 7.723], [-11.491, 5.302, 9.525], [-5.72, 1.483, 9.529], [-3.942, 5.39, 9.624], [-9.714, 1.394, 9.621], [-7.687, 0.13, 9.642], [-1.915, 1.216, 9.64], [-10.804, 4.642, 11.715], [-5.029, 2.135, 11.718], [-4.783, 4.615, 11.737], [-10.553, 2.164, 11.736], [-1.828, 4.691, 11.755], [-7.592, 2.096, 11.759], [-7.473, 4.694, 11.799], [-1.697, 2.096, 11.798], [-9.155, 3.519, 13.495], [-3.385, 3.263, 13.496], [-3.205, 0.563, 13.551], [-8.976, 0.779, 13.552], [-0.288, 0.726, 13.57], [-6.056, 0.611, 13.572], [-6.236, 3.327, 13.818], [-0.467, 3.451, 13.819], [-7.649, 2.026, 15.518], [-1.88, 4.756, 15.519], [-1.868, 2.012, 15.532], [-7.638, 4.77, 15.532], [-10.448, 2.068, 15.551], [-4.677, 4.715, 15.552], [-10.451, 4.811, 15.567], [-4.68, 1.973, 15.568], [-3.274, 0.654, 17.448], [-0.395, 3.398, 17.409], [-9.044, 0.688, 17.447], [-6.164, 3.383, 17.41], [-3.273, 3.375, 17.446], [-0.4, 0.678, 17.425], [-9.043, 3.407, 17.445], [-6.169, 0.663, 17.424], [-4.718, 4.753, 19.345], [-1.833, 2.029, 19.347], [-10.488, 4.754, 19.344], [-7.604, 2.039, 19.343], [-1.835, 4.744, 19.344], [-10.489, 2.03, 19.345], [-7.604, 4.755, 19.347], [-4.719, 2.03, 19.345], [-3.275, 0.678, 21.281], [-0.394, 3.375, 21.243], [-9.045, 0.665, 21.28], [-6.164, 3.407, 21.242], [-3.274, 3.398, 21.267], [-0.4, 0.656, 21.245], [-9.044, 3.385, 21.266], [-6.17, 0.687, 21.245]]}, "structure_relaxed_in_r2scan": {"lattice_angstrom": [[0.0, 5.44, 0.0], [-11.539, 0.0, 0.0], [3.913, 2.711, 38.778]], "species": ["Zn", "Zn", "Zn", "Zn", "Zn", "Zn", "Zn", "Zn", "Zn", "Zn", "Nb", "Nb", "Zn", "Zn", "Nb", "Nb", "Si", "Si", "Zn", "Si", "Zn", "Si", "Si", "Si", "Si", "Si", "Si", "Si", "Si", "Si", "Si", "Si", "Si", "Si", "Si", "Si", "Si", "Si", "Si", "Si", "Si", "Si", "Si", "Si", "Si", "Si", "Si", "Si", "Si", "Si", "Si", "Si", "Si", "Si", "Si", "Si", "Si", "Si", "Si", "Si", "Si", "Si", "Si", "Si", "Si", "Si", "Si", "Si", "Si", "Si", "Si", "Si", "Si", "Si", "Si", "Si", "Si", "Si", "Si", "Si", "Si", "Si", "Si", "Si", "Si", "Si", "Si", "Si", "Si", "Si", "Si", "Si", "Si", "Si", "Zn", "Zn", "Si", "Si", "Nb", "Nb", "Zn", "Zn", "Nb", "Nb", "Zn", "Zn", "Zn", "Zn", "Zn", "Zn", "Zn", "Zn", "Zn", "Zn", "Zn", "Zn", "Zn", "Zn", "Nb", "Nb", "Nb", "Nb", "Zn", "Zn", "Zn", "Zn", "Zn", "Zn", "Zn", "Zn", "Zn", "Zn", "Zn", "Zn", "Nb", "Nb", "Nb", "Nb"], "cartesian_positions_angstrom": [[-8.711, 4.832, -15.599], [-2.941, 1.976, -15.598], [-8.706, 2.072, -15.594], [-2.936, 4.736, -15.594], [-5.753, 2.01, -15.591], [0.016, 4.798, -15.591], [0.025, 2.042, -15.583], [-5.745, 4.767, -15.583], [-1.429, 3.338, -13.916], [-7.198, 3.469, -13.917], [-1.506, 0.614, -13.568], [-7.276, 0.753, -13.569], [-4.368, 0.581, -13.644], [-10.137, 0.788, -13.644], [-4.281, 3.262, -13.521], [-10.048, 3.546, -13.521], [-6.048, 2.208, -11.738], [-0.277, 4.601, -11.74], [0.009, 2.082, -11.83], [-8.613, 2.191, -11.748], [-5.761, 4.727, -11.829], [-2.847, 4.616, -11.748], [-2.544, 2.198, -11.727], [-8.314, 4.609, -11.728], [-5.814, 1.206, -9.636], [-0.045, 0.159, -9.636], [-9.551, 1.457, -9.624], [-3.78, 5.348, -9.623], [-2.056, 1.462, -9.523], [-7.826, 5.344, -9.523], [-5.786, 2.623, -7.712], [-11.555, 4.182, -7.712], [-9.669, 2.773, -7.693], [-3.899, 4.031, -7.694], [-1.928, 2.803, -7.646], [-7.698, 4.002, -7.646], [-1.937, 1.369, -5.773], [-9.638, 1.37, -5.786], [-5.785, 1.341, -5.754], [-0.015, 0.022, -5.752], [-7.706, -0.007, -5.772], [-3.869, -0.008, -5.785], [0.0, 4.08, -3.846], [-7.693, 4.08, -3.846], [-3.846, 4.08, -3.846], [-9.616, 2.72, -3.846], [-5.77, 2.72, -3.846], [-1.923, 2.72, -3.846], [-9.616, 1.36, -1.923], [-5.77, 1.36, -1.923], [-1.923, 1.36, -1.923], [-7.693, 0.0, -1.923], [-3.846, 0.0, -1.923], [0.0, 0.0, -1.923], [-7.693, 4.08, 0.0], [-3.846, 4.08, 0.0], [0.0, 4.08, 0.0], [-5.77, 2.72, 0.0], [-1.923, 2.72, 0.0], [-9.616, 2.72, 0.0], [-5.77, 1.36, 1.923], [-1.923, 1.36, 1.923], [-9.616, 1.36, 1.923], [-3.846, 0.0, 1.923], [0.0, 0.0, 1.923], [-7.693, 0.0, 1.923], [-3.846, 4.08, 3.846], [0.0, 4.08, 3.846], [-7.693, 4.08, 3.846], [-1.923, 2.72, 3.846], [-9.616, 2.72, 3.846], [-5.77, 2.72, 3.846], [-1.905, 1.338, 5.75], [-9.591, 1.368, 5.783], [-5.753, 1.367, 5.77], [0.016, -0.008, 5.77], [-7.675, 0.021, 5.75], [-3.821, -0.008, 5.783], [0.01, 3.997, 7.64], [-5.759, 2.801, 7.641], [-3.788, 4.028, 7.688], [-9.557, 2.77, 7.688], [-7.671, 4.179, 7.707], [-1.902, 2.619, 7.708], [-11.397, 5.337, 9.515], [-5.627, 1.459, 9.515], [-3.904, 5.345, 9.615], [-9.673, 1.451, 9.614], [-7.639, 0.156, 9.629], [-1.869, 1.2, 9.628], [-10.898, 4.604, 11.718], [-5.128, 2.19, 11.719], [-4.831, 4.61, 11.739], [-10.602, 2.184, 11.738], [-1.911, 4.719, 11.818], [-7.681, 2.074, 11.817], [-7.398, 4.595, 11.73], [-1.629, 2.199, 11.73], [-9.161, 3.538, 13.507], [-3.39, 3.254, 13.508], [-3.305, 0.572, 13.631], [-9.075, 0.78, 13.63], [-0.398, 0.746, 13.558], [-6.168, 0.608, 13.558], [-6.242, 3.331, 13.904], [-0.472, 3.462, 13.904], [-7.693, 2.033, 15.569], [-1.923, 4.759, 15.569], [-1.915, 2.002, 15.578], [-7.685, 4.79, 15.578], [-10.501, 2.064, 15.58], [-4.731, 4.728, 15.58], [-10.496, 4.823, 15.584], [-4.726, 1.968, 15.584], [-3.317, 0.66, 17.489], [-0.436, 3.401, 17.462], [-9.087, 0.691, 17.489], [-6.205, 3.39, 17.462], [-3.32, 3.382, 17.47], [-0.436, 0.68, 17.461], [-9.089, 3.409, 17.47], [-6.206, 0.672, 17.461], [-4.759, 4.756, 19.381], [-1.872, 2.033, 19.383], [-10.529, 4.756, 19.381], [-7.645, 2.039, 19.38], [-1.875, 4.752, 19.38], [-10.529, 2.035, 19.382], [-7.642, 4.758, 19.383], [-4.759, 2.035, 19.381], [-3.314, 0.68, 21.3], [-0.432, 3.379, 21.274], [-9.083, 0.671, 21.3], [-6.202, 3.411, 21.274], [-3.314, 3.399, 21.302], [-0.431, 0.661, 21.293], [-9.084, 3.392, 21.302], [-6.201, 0.689, 21.293]]}}, {"contact_face": "(110)", "contact_strains_percent": [-1.4, -1.4], "area_angstrom2": 41.8, "formula": "Nb12Si51Zn25", "electron_barrier_eV": 0.48, "hole_barrier_eV": 0.63, "interface_energy_J_per_m2": 0.85, "rough_electron_barriers_at_the_semiconductors_upper_and_lower_faces_from_the_field_in_its_middle_eV": [0.36, 0.61], "depth_of_the_deepest_atom_whose_bonding_differs_from_the_bulks_angstrom": 3.7, "k_mesh": [4, 4, 1], "largest_force_eV_per_angstrom": 0.074, "relaxation_settled": true, "thickest_mixed_layer_angstrom": 1.6, "contact_atoms": 37, "contact_atoms_over_3.6_angstrom_from_the_semiconductors": 19, "structure_from_the_learned_potential": {"lattice_angstrom": [[3.846, 5.44, 0.0], [-3.846, 5.44, 0.0], [1.668, -0.22, 37.159]], "species": ["Zn", "Zn", "Nb", "Nb", "Zn", "Zn", "Zn", "Zn", "Nb", "Si", "Nb", "Zn", "Si", "Si", "Si", "Si", "Si", "Si", "Si", "Si", "Si", "Si", "Si", "Si", "Si", "Si", "Si", "Si", "Si", "Si", "Si", "Si", "Si", "Si", "Si", "Si", "Si", "Si", "Si", "Si", "Si", "Si", "Si", "Si", "Si", "Si", "Si", "Si", "Si", "Si", "Si", "Si", "Si", "Si", "Si", "Si", "Si", "Si", "Nb", "Nb", "Si", "Si", "Si", "Si", "Zn", "Zn", "Nb", "Nb", "Zn", "Zn", "Zn", "Zn", "Nb", "Nb", "Zn", "Zn", "Zn", "Zn", "Zn", "Zn", "Nb", "Nb", "Zn", "Zn", "Zn", "Zn", "Zn", "Zn"], "cartesian_positions_angstrom": [[0.01, 8.286, -16.324], [0.01, 2.825, -16.317], [0.006, 5.56, -16.257], [0.005, 0.114, -16.17], [1.869, 6.903, -14.873], [1.867, 4.205, -14.869], [-1.851, 4.204, -14.868], [-1.853, 6.903, -14.875], [0.006, 8.395, -13.562], [0.005, 0.16, -13.526], [0.007, 2.729, -13.53], [0.007, 5.614, -13.431], [1.92, 8.055, -11.686], [-1.901, 8.056, -11.684], [0.011, 4.147, -11.46], [0.013, 9.641, -11.453], [-1.893, 6.83, -9.664], [1.912, 6.831, -9.665], [0.009, 0.067, -9.565], [0.01, 5.451, -9.56], [-1.91, 8.162, -7.711], [1.924, 8.161, -7.71], [0.008, 9.525, -7.681], [0.007, 4.067, -7.667], [-1.915, 6.804, -5.778], [1.923, 6.802, -5.777], [-3.843, 5.449, -5.764], [0.002, 5.441, -5.761], [0.0, 9.519, -3.846], [0.0, 4.08, -3.846], [1.923, 2.72, -3.846], [-1.923, 2.72, -3.846], [-1.923, 6.8, -1.923], [1.923, 6.8, -1.923], [-3.846, 5.44, -1.923], [0.0, 5.44, -1.923], [0.0, 9.519, 0.0], [0.0, 4.08, 0.0], [-1.923, 8.159, 0.0], [-1.923, 2.72, 0.0], [-1.923, 6.8, 1.923], [1.923, 6.8, 1.923], [-3.846, 5.44, 1.923], [0.0, 5.44, 1.923], [0.0, 9.519, 3.846], [0.0, 4.08, 3.846], [-1.923, 8.159, 3.846], [-1.923, 2.72, 3.846], [-1.943, 6.807, 5.793], [1.903, 6.807, 5.793], [-3.868, 5.447, 5.738], [-0.021, 5.448, 5.737], [0.047, 4.157, 7.69], [0.047, 9.596, 7.691], [-1.457, 2.385, 7.89], [-1.457, 7.825, 7.89], [-0.332, 6.074, 9.078], [-4.178, 6.074, 9.078], [-2.133, 4.194, 9.71], [1.713, 4.194, 9.709], [-2.309, 6.877, 10.38], [1.537, 6.877, 10.379], [-0.232, 8.951, 11.323], [-0.232, 3.511, 11.324], [-2.18, 5.348, 12.451], [1.666, 5.348, 12.45], [-2.169, 8.056, 12.656], [1.677, 8.054, 12.656], [-0.247, 1.215, 13.942], [-0.25, 6.655, 13.942], [-0.242, 9.439, 13.987], [-0.244, 3.999, 13.987], [-2.171, 5.338, 15.305], [1.676, 5.338, 15.299], [-2.167, 8.05, 15.394], [1.68, 8.049, 15.394], [-0.249, 6.68, 16.736], [-0.244, 1.241, 16.736], [-0.249, 3.985, 16.74], [-0.245, 9.425, 16.74], [1.675, 8.044, 18.118], [-2.172, 8.058, 18.12], [-2.168, 5.33, 18.138], [1.678, 5.33, 18.113], [-0.254, 3.979, 19.514], [-0.24, 9.419, 19.512], [-0.238, 1.243, 19.512], [-0.257, 6.683, 19.511]]}, "structure_relaxed_in_r2scan": {"lattice_angstrom": [[3.846, 5.44, 0.0], [-3.846, 5.44, 0.0], [1.679, -0.211, 37.146]], "species": ["Zn", "Zn", "Nb", "Nb", "Zn", "Zn", "Zn", "Zn", "Nb", "Si", "Nb", "Zn", "Si", "Si", "Si", "Si", "Si", "Si", "Si", "Si", "Si", "Si", "Si", "Si", "Si", "Si", "Si", "Si", "Si", "Si", "Si", "Si", "Si", "Si", "Si", "Si", "Si", "Si", "Si", "Si", "Si", "Si", "Si", "Si", "Si", "Si", "Si", "Si", "Si", "Si", "Si", "Si", "Si", "Si", "Si", "Si", "Si", "Si", "Nb", "Nb", "Si", "Si", "Si", "Si", "Zn", "Zn", "Nb", "Nb", "Zn", "Zn", "Zn", "Zn", "Nb", "Nb", "Zn", "Zn", "Zn", "Zn", "Zn", "Zn", "Nb", "Nb", "Zn", "Zn", "Zn", "Zn", "Zn", "Zn"], "cartesian_positions_angstrom": [[0.01, 8.249, -16.312], [0.01, 2.808, -16.3], [0.009, 5.528, -16.227], [0.01, 0.074, -16.184], [1.885, 6.89, -14.9], [1.88, 4.174, -14.854], [-1.859, 4.174, -14.855], [-1.867, 6.89, -14.899], [0.01, 8.355, -13.561], [0.009, 0.116, -13.541], [0.008, 2.69, -13.525], [0.008, 5.594, -13.414], [1.916, 8.086, -11.675], [-1.893, 8.087, -11.676], [0.012, 4.136, -11.439], [0.013, 9.622, -11.432], [-1.893, 6.842, -9.66], [1.911, 6.842, -9.659], [0.009, 0.085, -9.554], [0.009, 5.472, -9.546], [-1.912, 8.169, -7.71], [1.926, 8.169, -7.709], [0.007, 9.535, -7.683], [0.007, 4.081, -7.665], [-1.916, 6.811, -5.779], [1.923, 6.81, -5.778], [-3.843, 5.45, -5.764], [0.003, 5.444, -5.758], [0.0, 9.519, -3.846], [0.0, 4.08, -3.846], [1.923, 2.72, -3.846], [-1.923, 2.72, -3.846], [-1.923, 6.8, -1.923], [1.923, 6.8, -1.923], [-3.846, 5.44, -1.923], [0.0, 5.44, -1.923], [0.0, 9.519, 0.0], [0.0, 4.08, 0.0], [-1.923, 8.159, 0.0], [-1.923, 2.72, 0.0], [-1.923, 6.8, 1.923], [1.923, 6.8, 1.923], [-3.846, 5.44, 1.923], [0.0, 5.44, 1.923], [0.0, 9.519, 3.846], [0.0, 4.08, 3.846], [-1.923, 8.159, 3.846], [-1.923, 2.72, 3.846], [-1.967, 6.803, 5.794], [1.879, 6.802, 5.793], [-3.89, 5.432, 5.758], [-0.044, 5.432, 5.758], [0.064, 4.104, 7.695], [0.065, 9.545, 7.698], [-1.46, 2.366, 7.882], [-1.46, 7.808, 7.883], [-0.332, 6.045, 9.024], [-4.178, 6.044, 9.027], [-2.09, 4.172, 9.714], [1.747, 4.174, 9.715], [-2.321, 6.9, 10.303], [1.527, 6.9, 10.305], [-0.202, 8.984, 11.318], [-0.204, 3.539, 11.324], [-2.147, 5.372, 12.425], [1.699, 5.374, 12.427], [-2.144, 8.078, 12.613], [1.697, 8.075, 12.618], [-0.226, 1.233, 13.942], [-0.226, 6.671, 13.944], [-0.229, 9.443, 13.982], [-0.224, 4.001, 13.982], [-2.153, 5.349, 15.279], [1.694, 5.348, 15.283], [-2.152, 8.066, 15.378], [1.694, 8.071, 15.384], [-0.232, 6.698, 16.721], [-0.231, 1.258, 16.722], [-0.232, 3.995, 16.723], [-0.23, 9.437, 16.724], [1.691, 8.068, 18.116], [-2.154, 8.069, 18.109], [-2.154, 5.35, 18.13], [1.692, 5.342, 18.101], [-0.233, 3.967, 19.513], [-0.234, 9.408, 19.514], [-0.232, 1.242, 19.496], [-0.236, 6.683, 19.498]]}}, {"contact_face": "(110)", "contact_strains_percent": [-1.4, -1.4], "area_angstrom2": 62.8, "formula": "Nb17Si75Zn40", "electron_barrier_eV": 0.41, "hole_barrier_eV": 0.71, "interface_energy_J_per_m2": 0.94, "depth_of_the_deepest_atom_whose_bonding_differs_from_the_bulks_angstrom": 4.0, "k_mesh": [4, 4, 1], "largest_force_eV_per_angstrom": 0.085, "relaxation_settled": true, "thickest_mixed_layer_angstrom": 1.8, "contact_atoms": 57, "contact_atoms_over_3.6_angstrom_from_the_semiconductors": 32, "structure_from_the_learned_potential": {"lattice_angstrom": [[3.846, 5.44, 0.0], [-7.693, 5.44, 0.0], [0.478, 2.33, 36.507]], "species": ["Zn", "Nb", "Nb", "Zn", "Nb", "Zn", "Zn", "Zn", "Zn", "Zn", "Zn", "Zn", "Nb", "Zn", "Zn", "Zn", "Nb", "Nb", "Si", "Si", "Si", "Si", "Si", "Nb", "Si", "Si", "Nb", "Si", "Si", "Si", "Si", "Si", "Si", "Si", "Si", "Si", "Si", "Si", "Si", "Si", "Si", "Si", "Si", "Si", "Si", "Si", "Si", "Si", "Si", "Si", "Si", "Si", "Si", "Si", "Si", "Si", "Si", "Si", "Si", "Si", "Si", "Si", "Si", "Si", "Si", "Si", "Si", "Si", "Si", "Si", "Si", "Si", "Si", "Si", "Si", "Si", "Si", "Si", "Si", "Si", "Si", "Si", "Si", "Si", "Si", "Si", "Si", "Si", "Si", "Si", "Si", "Si", "Si", "Si", "Zn", "Si", "Nb", "Nb", "Nb", "Zn", "Zn", "Zn", "Zn", "Zn", "Zn", "Zn", "Zn", "Zn", "Zn", "Zn", "Zn", "Nb", "Nb", "Nb", "Zn", "Zn", "Zn", "Zn", "Zn", "Zn", "Zn", "Zn", "Zn", "Nb", "Nb", "Nb", "Zn", "Zn", "Zn", "Zn", "Zn", "Zn"], "cartesian_positions_angstrom": [[-3.283, 3.765, -15.458], [0.591, 1.021, -15.434], [-1.981, 8.306, -15.394], [-4.554, 7.382, -15.375], [-0.737, 4.656, -15.354], [1.847, 5.543, -15.35], [-1.356, 2.323, -14.1], [-3.952, 9.641, -14.046], [1.187, 3.283, -14.018], [-0.076, 6.916, -14.028], [-2.655, 6.081, -14.023], [-5.213, 5.119, -13.966], [-3.227, 3.745, -12.704], [0.62, 0.858, -12.639], [-1.969, 8.331, -12.599], [-0.8, 4.813, -12.558], [-4.6, 7.399, -12.491], [1.788, 5.54, -12.395], [-1.182, 2.429, -11.544], [1.094, 3.177, -11.34], [-3.738, 9.578, -11.356], [-2.905, 5.986, -11.312], [0.04, 7.645, -10.854], [-5.018, 4.713, -10.561], [0.342, 5.193, -10.006], [-5.597, 7.1, -9.81], [-2.064, 4.07, -9.748], [-1.583, 6.667, -9.47], [-7.392, 5.468, -9.422], [-1.724, 1.272, -9.495], [-3.933, 4.206, -7.875], [0.021, 4.071, -7.776], [1.984, 2.759, -7.731], [-1.871, 8.12, -7.649], [-3.767, 9.508, -7.586], [-1.961, 2.718, -7.581], [-1.922, 6.767, -5.742], [-5.74, 6.826, -5.794], [-1.938, 1.319, -5.727], [-3.85, 5.424, -5.819], [0.037, 0.03, -5.728], [-0.019, 5.408, -5.81], [-3.846, 4.08, -3.846], [-3.846, 9.519, -3.846], [0.0, 4.08, -3.846], [-1.923, 8.159, -3.846], [1.923, 2.72, -3.846], [-1.923, 2.72, -3.846], [-1.923, 6.8, -1.923], [-5.77, 6.8, -1.923], [-1.923, 1.36, -1.923], [-3.846, 5.44, -1.923], [0.0, 0.0, -1.923], [0.0, 5.44, -1.923], [-3.846, 4.08, 0.0], [-3.846, 9.519, 0.0], [0.0, 4.08, 0.0], [-1.923, 8.159, 0.0], [1.923, 2.72, 0.0], [-1.923, 2.72, 0.0], [-1.923, 6.8, 1.923], [-5.77, 6.8, 1.923], [-1.923, 1.36, 1.923], [-3.846, 5.44, 1.923], [0.0, 0.0, 1.923], [0.0, 5.44, 1.923], [-3.846, 4.08, 3.846], [-3.846, 9.519, 3.846], [0.0, 4.08, 3.846], [-1.923, 8.159, 3.846], [1.923, 2.72, 3.846], [-1.923, 2.72, 3.846], [-1.928, 6.793, 5.754], [-5.786, 6.791, 5.769], [-1.912, 1.366, 5.794], [-3.852, 5.445, 5.752], [-0.017, -0.014, 5.802], [0.01, 5.447, 5.76], [-3.835, 4.043, 7.63], [-1.951, 8.187, 7.64], [0.01, 4.1, 7.688], [1.899, 2.694, 7.71], [-1.902, 2.736, 7.727], [-3.875, 9.499, 7.747], [-0.012, 5.608, 9.485], [-5.769, 6.61, 9.512], [-1.987, 6.877, 9.575], [-3.782, 5.324, 9.583], [-1.833, 1.579, 9.792], [3.679, 5.244, 9.81], [-3.583, 3.822, 11.42], [-2.013, 8.362, 11.423], [-0.913, 4.679, 11.485], [-4.809, 7.459, 11.529], [1.484, 5.428, 11.52], [0.582, 1.186, 11.66], [-1.543, 2.461, 12.513], [-4.003, 9.703, 12.53], [-2.806, 6.103, 12.693], [-0.248, 6.972, 12.802], [1.06, 3.362, 12.826], [-5.33, 5.213, 12.836], [1.705, 5.623, 14.153], [-0.863, 4.702, 14.175], [-2.144, 8.364, 14.181], [-3.428, 3.806, 14.182], [-4.719, 7.473, 14.222], [0.373, 1.098, 14.241], [-1.524, 2.458, 15.51], [-4.073, 9.713, 15.514], [-2.79, 6.078, 15.528], [-0.239, 6.979, 15.577], [-5.348, 5.18, 15.59], [1.046, 3.372, 15.612], [1.704, 5.644, 16.945], [-3.43, 3.807, 16.949], [-4.709, 7.451, 16.949], [-0.88, 4.718, 16.949], [-2.158, 8.349, 16.947], [0.402, 1.092, 16.957], [-0.232, 6.991, 18.352], [-5.362, 5.173, 18.343], [1.05, 3.364, 18.339], [-2.798, 6.079, 18.309], [-4.087, 9.71, 18.331], [-1.51, 2.46, 18.334], [-0.871, 4.724, 19.709], [-2.15, 8.36, 19.714], [0.401, 1.089, 19.721], [-3.432, 3.806, 19.725], [-4.706, 7.444, 19.711], [1.693, 5.643, 19.728]]}, "structure_relaxed_in_r2scan": {"lattice_angstrom": [[3.846, 5.44, 0.0], [-7.693, 5.44, 0.0], [0.443, 2.34, 36.494]], "species": ["Zn", "Nb", "Nb", "Zn", "Nb", "Zn", "Zn", "Zn", "Zn", "Zn", "Zn", "Zn", "Nb", "Zn", "Zn", "Zn", "Nb", "Nb", "Si", "Si", "Si", "Si", "Si", "Nb", "Si", "Si", "Nb", "Si", "Si", "Si", "Si", "Si", "Si", "Si", "Si", "Si", "Si", "Si", "Si", "Si", "Si", "Si", "Si", "Si", "Si", "Si", "Si", "Si", "Si", "Si", "Si", "Si", "Si", "Si", "Si", "Si", "Si", "Si", "Si", "Si", "Si", "Si", "Si", "Si", "Si", "Si", "Si", "Si", "Si", "Si", "Si", "Si", "Si", "Si", "Si", "Si", "Si", "Si", "Si", "Si", "Si", "Si", "Si", "Si", "Si", "Si", "Si", "Si", "Si", "Si", "Si", "Si", "Si", "Si", "Zn", "Si", "Nb", "Nb", "Nb", "Zn", "Zn", "Zn", "Zn", "Zn", "Zn", "Zn", "Zn", "Zn", "Zn", "Zn", "Zn", "Nb", "Nb", "Nb", "Zn", "Zn", "Zn", "Zn", "Zn", "Zn", "Zn", "Zn", "Zn", "Nb", "Nb", "Nb", "Zn", "Zn", "Zn", "Zn", "Zn", "Zn"], "cartesian_positions_angstrom": [[-3.242, 3.754, -15.458], [0.61, 1.027, -15.423], [-1.95, 8.299, -15.392], [-4.528, 7.382, -15.383], [-0.696, 4.655, -15.369], [1.876, 5.551, -15.362], [-1.332, 2.333, -14.094], [-3.932, 9.63, -14.069], [1.228, 3.288, -14.022], [-0.034, 6.911, -14.034], [-2.623, 6.075, -14.028], [-5.158, 5.134, -14.011], [-3.192, 3.748, -12.71], [0.652, 0.87, -12.638], [-1.925, 8.321, -12.592], [-0.748, 4.809, -12.547], [-4.575, 7.404, -12.468], [1.864, 5.526, -12.388], [-1.169, 2.45, -11.512], [1.137, 3.193, -11.342], [-3.674, 9.599, -11.38], [-2.882, 5.959, -11.313], [0.091, 7.684, -10.824], [-4.968, 4.674, -10.475], [0.372, 5.196, -9.984], [-5.663, 7.048, -9.801], [-2.028, 4.083, -9.714], [-1.573, 6.684, -9.492], [-7.451, 5.441, -9.419], [-1.759, 1.29, -9.434], [-3.958, 4.248, -7.888], [-0.026, 4.08, -7.73], [1.92, 2.727, -7.733], [-1.883, 8.136, -7.656], [-3.818, 9.477, -7.587], [-2.006, 2.771, -7.514], [-1.933, 6.775, -5.747], [-5.754, 6.814, -5.791], [-1.944, 1.312, -5.717], [-3.859, 5.418, -5.82], [0.023, 0.01, -5.735], [-0.027, 5.414, -5.791], [-3.846, 4.08, -3.846], [-3.846, 9.519, -3.846], [0.0, 4.08, -3.846], [-1.923, 8.159, -3.846], [1.923, 2.72, -3.846], [-1.923, 2.72, -3.846], [-1.923, 6.8, -1.923], [-5.77, 6.8, -1.923], [-1.923, 1.36, -1.923], [-3.846, 5.44, -1.923], [0.0, 0.0, -1.923], [0.0, 5.44, -1.923], [-3.846, 4.08, 0.0], [-3.846, 9.519, 0.0], [0.0, 4.08, 0.0], [-1.923, 8.159, 0.0], [1.923, 2.72, 0.0], [-1.923, 2.72, 0.0], [-1.923, 6.8, 1.923], [-5.77, 6.8, 1.923], [-1.923, 1.36, 1.923], [-3.846, 5.44, 1.923], [0.0, 0.0, 1.923], [0.0, 5.44, 1.923], [-3.846, 4.08, 3.846], [-3.846, 9.519, 3.846], [0.0, 4.08, 3.846], [-1.923, 8.159, 3.846], [1.923, 2.72, 3.846], [-1.923, 2.72, 3.846], [-1.92, 6.79, 5.76], [-5.778, 6.794, 5.763], [-1.905, 1.364, 5.793], [-3.848, 5.44, 5.755], [-0.007, -0.013, 5.8], [0.016, 5.444, 5.759], [-3.82, 4.023, 7.625], [-1.946, 8.178, 7.654], [0.014, 4.097, 7.68], [1.912, 2.706, 7.684], [-1.887, 2.712, 7.736], [-3.858, 9.516, 7.752], [0.023, 5.626, 9.466], [-5.758, 6.628, 9.483], [-1.981, 6.846, 9.584], [-3.788, 5.322, 9.564], [-1.776, 1.591, 9.825], [3.684, 5.226, 9.839], [-3.603, 3.789, 11.388], [-2.022, 8.406, 11.406], [-0.834, 4.696, 11.475], [-4.871, 7.497, 11.492], [1.482, 5.458, 11.55], [0.568, 1.227, 11.66], [-1.545, 2.492, 12.494], [-4.016, 9.719, 12.522], [-2.813, 6.114, 12.585], [-0.259, 6.977, 12.801], [1.06, 3.383, 12.853], [-5.341, 5.234, 12.801], [1.697, 5.651, 14.162], [-0.908, 4.726, 14.182], [-2.169, 8.357, 14.155], [-3.431, 3.836, 14.155], [-4.687, 7.472, 14.226], [0.337, 1.097, 14.246], [-1.535, 2.476, 15.516], [-4.083, 9.724, 15.52], [-2.8, 6.09, 15.522], [-0.244, 7.01, 15.54], [-5.369, 5.186, 15.546], [1.04, 3.374, 15.567], [1.679, 5.649, 16.932], [-3.439, 3.827, 16.925], [-4.729, 7.452, 16.94], [-0.876, 4.739, 16.931], [-2.164, 8.366, 16.925], [0.391, 1.103, 16.937], [-0.24, 7.01, 18.315], [-5.368, 5.19, 18.315], [1.043, 3.374, 18.318], [-2.804, 6.095, 18.303], [-4.088, 9.724, 18.32], [-1.519, 2.475, 18.33], [-0.872, 4.741, 19.696], [-2.157, 8.362, 19.706], [0.408, 1.104, 19.704], [-3.451, 3.815, 19.702], [-4.722, 7.451, 19.701], [1.684, 5.649, 19.707]]}}], "notes_on_the_results": {"notes": ["in 2 of its 3 cells the two crystals have mixed, so the interface isn't abrupt: the barrier there is that of the mixed layer found, and not of the contact's own crystal and face, and the interface energy includes the heat of that reaction, as far as this thin cell and short search let it go", "the search could add or remove atoms at the chemical potentials given, as if from a reservoir, and the interface energy includes what that gained; had the two crystals been their only source, with pure elements left over, the same cells would give 0.97 J/m², or less if those elements reacted in turn"]}, "run_times": ["structure search with the learned potential PET-MAD, 3 runs (88 to 138 atoms): 569 to 850 s each on 16 vCPUs (AMD EPYC).", "r²SCAN relaxation in our DFT code, 3 runs (88 to 138 atoms): 41 to 283 s each on 16 vCPUs (AMD EPYC, Intel Xeon).", "r²SCAN single point in our DFT code (138 atoms): 340 s on 16 vCPUs (AMD EPYC).", "r²SCAN single point in our DFT code, 2 runs (88 to 132 atoms): 46 to 100 s each on 16 vCPUs (AMD EPYC)."]}